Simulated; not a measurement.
{"molecule": "IrCp(CO)", "what": "How carbonyl(cyclopentadienyl)iridium ionises, takes up an electron and breaks into ions, in the gas", "formula": "C6H5IrO", "ligands": {"Cp": "cyclopentadienyl", "CO": "carbonyl"}, "about": "Each species is calculated as one molecule in vacuum, in its lowest form found. Molecules are chosen to fill series, and some have never been made.", "series": ["The ions of MCp(CO), in the gas", "The ions of Ir(CO)X, in the gas", "The ions of IrCpL (L neutral), in the gas", "The ions of IrCp(CO)ₙ, in the gas", "Ions by the loss of Cp from MCp(CO), in the gas", "Ions by the loss of X from Ir(CO)X, in the gas", "Ions by the loss of Cp from IrCpL (L neutral), in the gas", "Ions by the loss of Cp from IrCp(CO)ₙ, in the gas", "Ions by the loss of CO from MCp(CO), in the gas", "Ions by the loss of CO from Ir(CO)X, in the gas", "Ions by the loss of L from IrCpL (L neutral), in the gas"], "method": {"program": "PySCF 2.15.1, with density fitting. Our own code converges most of its orbitals, by direct minimisation, moves the atoms, and does some of its sums in a faster order.", "structures": "Relaxed in ωB97X-D3(BJ) and def2-TZVP (def2-SVP on C and H past 12 atoms), with core potentials beyond Kr, and with diffuse s and p functions for an anion. Differences of its forces gave the harmonic vibrations. Hirshfeld's charges and spins rest on spherical, spin-restricted Hartree–Fock atoms in their ground configurations, with fractional fillings.", "search": "A neutral's shapes, conformers and spins were searched with the learned potential OrbMol-v2, and then with DFT. Each ion was relaxed in its likely spins, first in def2-SVP, from the neutral's structure, from forms that the potential proposed and, with up to 8 atoms, from stretched and bent ones. It's the lowest form that any start reached, even if its bonds changed. Other isomers weren't searched for, and may lie lower.", "energies": "Differences of single points on those structures, with all electrons and scalar relativity (X2C), in x2c-TZVPPall with diffuse s, p and d functions (on H, x2c-TZVPall with a diffuse s). Each electronic state is the lowest found in ωB97X-D3(BJ), and the other methods start from it. Open shells are unrestricted, and so is a singlet where that was found to lower it. The main method is ωB97M-V, whose VV10 term is added after convergence, and B2GP-PLYP is a double hybrid. Each species has the spin that is lowest in ωB97M-V, unless all three other functionals put another lower. PBE0, and r²SCAN more so, tend to spread a hole or an extra electron too widely, which makes such ions too stable. An anion counts only if it holds its electron, in ωB97M-V and at its own structure, since the energy of one that doesn't depends on the basis.", "CCSD(T)": "On BHandHLYP's determinant of the same state, in x2c-QZVPPall with diffuse s to f functions (on H, x2c-TZVPPall with diffuse s and p). The empty orbitals are cut to the natural ones with fillings over about 10⁻⁴, and MP2 adds the rest. The valence is correlated, with the outer core of groups 1 to 12 and the filled d shell of groups 13 and 14. It isn't extrapolated to a complete basis.", "shared_terms": "Every method's value includes the same spin–orbit shift, from two-component X2C with Boettger's screening, in a split-valence basis, with 30% exact and 70% non-collinear Slater exchange, whose spin part is scaled where a transition metal's spin would otherwise change. In tests that scaling itself lowered a state by up to 0.14 eV (2% of an ionisation energy), and which states had it isn't recorded. The shift can also miss much of a degenerate level's lowering, which matters most in small radicals of heavy metals. Adiabatic values and thresholds are for 0 K, with the same unscaled zero-point energies. Vertical ones have none. An affinity is positive where the anion lies below the neutral.", "neutrals_whose_search_was_refined_in_PBE0-D3(BJ)_in_dft": ["IrCp(CO)", "Cp", "IrCp", "CO"]}, "checks_against_measurements": ["On 24 measured vertical ionisation energies of transition metals' compounds (d⁰ and d¹⁰ halides and oxides, metallocenes and two carbonyls), ωB97M-V is off by a mean of 0.22 eV (2.3%), which passes the limit of 5% that was set beforehand, as do its trends. It had no case like this one, so this counts as unchecked.", "On 23 measured adiabatic ionisation energies of transition metals' compounds (small oxides, carbonyls, Cp compounds and three monofluorides), ωB97M-V is off by a mean of 0.22 eV (2.9%), which passes the limit of 5% that was set beforehand, as do its trends. It had no case like this one, so this counts as unchecked.", "On 36 measured adiabatic electron affinities of transition metals' compounds (mostly oxides and carbonyls, with only two halides), ωB97M-V is off by a mean of 0.20 eV (9.8%), which passes the limit of 12% that was set beforehand, as do its trends. It had no case like this one, so this counts as unchecked.", "On 14 measured vertical detachment energies (two thirds of them of metal halides' closed-shell anions), ωB97M-V is off by a mean of 0.13 eV (2.7%), but that is too few to judge. It gave no value for 1 more. Its mean signed error is -2.0%, and its largest is 0.22 eV. Its differences between related molecules are 17% off, and 5 of the 5 that are clearly not zero have the right sign. The other methods' mean errors are PBE0-D3(BJ) 11.1% on 14, r²SCAN-D4 15.0% on 14, B2GP-PLYP-D3(BJ) 5.4% on 14, CCSD(T) 1.2% on 14.", "On 16 measured thresholds of dissociative ionisation (of halomethanes, three hydrides and three carbonyls), ωB97M-V is off by a mean of 0.25 eV (2.1%), which passes the limit of 3% that was set beforehand, as do its trends. It had no case like this one, so this counts as unchecked.", "Vertical affinities and the other thresholds have no check of their own."], "check_of_the_search": "120 of these molecules, of up to 25 atoms, were drawn at random and calculated again from other starts, with twice the search. Of 63 main-group ones, 59 kept their ionisation energies and adiabatic affinity within 0.05 eV (about 0.5% of an ionisation energy), and in 1 a value changed by over 0.2 eV or only one search found the ion. Of 57 with a transition metal, 54 kept their ionisation energies and adiabatic affinity within 0.05 eV (about 0.5% of an ionisation energy), and in none a value changed by over 0.2 eV or only one search found the ion.", "check_in_a_second_code": "Psi4 1.11 repeated ωB97M-V's single points for 56 small molecules drawn at random, from its own first guess and with no search for the electronic state. Of 99 adiabatic ionisation energies and affinities, 88 agree within 0.02 eV (about 0.2% of an ionisation energy, or 1% of an affinity), and 9 differ by over 0.1 eV. In 8 of those Psi4's total energies are the higher, as they would be if it stopped in a higher state. The median difference is 0.3 meV. ", "doubts": ["Some of these results are doubtful; see the notes after them."], "ionisation": {"vertical_ionisation_energy": {"eV": {"ωB97M-V": 7.14, "PBE0-D3(BJ)": 7.18, "r²SCAN-D4": 7.27, "B2GP-PLYP-D3(BJ)": 7.12, "CCSD(T)": 7.17}, "agreement": "They agree on its sign, and span 0.15 eV (2% of ωB97M-V's).", "of_which_eV": {"spin–orbit": -0.04}}, "adiabatic_ionisation_energy": {"eV": {"ωB97M-V": 6.87, "PBE0-D3(BJ)": 6.94, "r²SCAN-D4": 7.08, "B2GP-PLYP-D3(BJ)": 6.89, "CCSD(T)": 6.94}, "agreement": "They agree on its sign, and span 0.21 eV (3% of ωB97M-V's).", "of_which_eV": {"zero-point": 0.02, "spin–orbit": 0.0}}, "the_ion's_relaxation_from_the_neutral's_structure_in_ωB97M-V_eV": -0.32, "the_orbital_that_is_emptied_in_ωB97M-V": {"percent_on": {"C 2p": 34, "Ir 5d": 32, "Ir 6s": 26, "beyond the free atoms' filled and partly filled shells": 4}, "rms_radius_Å": 1.9, "without_that_electron_it_is_a": "doublet"}}, "attachment": {"vertical_electron_affinity": {"eV": {"ωB97M-V": 1.28, "PBE0-D3(BJ)": 1.28, "r²SCAN-D4": 1.28, "B2GP-PLYP-D3(BJ)": 1.53, "CCSD(T)": 1.43}, "agreement": "They agree on its sign, and span 0.25 eV (20% of ωB97M-V's).", "of_which_eV": {"spin–orbit": 0.0}}, "adiabatic_electron_affinity": {"eV": {"ωB97M-V": 1.53, "PBE0-D3(BJ)": 1.56, "r²SCAN-D4": 1.61, "B2GP-PLYP-D3(BJ)": 1.81, "CCSD(T)": 1.72}, "agreement": "They agree on its sign, and span 0.28 eV (18% of ωB97M-V's).", "of_which_eV": {"zero-point": 0.06, "spin–orbit": -0.03}}, "anion's_vertical_detachment_energy": {"eV": {"ωB97M-V": 1.76, "PBE0-D3(BJ)": 1.74, "r²SCAN-D4": 1.73, "B2GP-PLYP-D3(BJ)": 1.99, "CCSD(T)": 1.9}, "agreement": "They agree on its sign, and span 0.26 eV (15% of ωB97M-V's).", "of_which_eV": {"spin–orbit": -0.05}}, "the_ion's_relaxation_from_the_neutral's_structure_in_ωB97M-V_eV": -0.22, "the_extra_electron's_orbital_in_the_relaxed_anion_in_ωB97M-V": {"percent_on": {"Ir 5d": 54, "C 2p": 36, "O 2p": 7}, "rms_radius_Å": 1.9, "without_that_electron_it_is_a": "triplet"}}, "breaking": {"a_threshold_is": "The least energy that an electron has to bring, for two parts at rest in their lowest forms. An ion can appear later than that, since no barrier or rate of breaking is calculated, and attachment happens only at the molecule's resonances, which aren't calculated either. A negative threshold means that the step gives out energy. To break a bond into neutrals or an ion pair, an electron usually has to excite the molecule first, which can take several eV more than the energy given. Only the breaks that are listed were calculated, and another, such as one within a ligand or the loss of H2 or HX, may need less.", "breaks": [{"parts": [{"species": "Ir(CO)", "name": "carbonyliridium", "spins": {"Ir(CO)": "doublet", "Ir(CO)⁺": "triplet", "Ir(CO)⁻": "singlet"}, "in_ωB97M-V_eV": {"adiabatic ionisation energy": 8.41, "adiabatic electron affinity": 0.89}}, {"species": "Cp", "name": "cyclopentadienyl radical", "spins": {"Cp": "doublet", "Cp⁺": "triplet", "Cp⁻": "singlet"}, "in_ωB97M-V_eV": {"adiabatic ionisation energy": 8.32, "adiabatic electron affinity": 1.78}}], "thresholds": [{"bond dissociation energy at 0 K": "IrCp(CO) → Ir(CO) + Cp", "eV": {"ωB97M-V": 3.17, "PBE0-D3(BJ)": 3.21, "r²SCAN-D4": 3.22, "B2GP-PLYP-D3(BJ)": 3.24, "CCSD(T)": 3.19}, "agreement": "They agree on its sign, and span 0.07 eV (2% of ωB97M-V's).", "of_which_eV": {"zero-point": -0.16, "spin–orbit": -0.17}}, {"dissociative ionisation": "e⁻ + IrCp(CO) → Ir(CO)⁺ + Cp + 2 e⁻", "eV": {"ωB97M-V": 11.58, "PBE0-D3(BJ)": 11.77, "r²SCAN-D4": 11.95, "B2GP-PLYP-D3(BJ)": 12.0, "CCSD(T)": 11.87}, "agreement": "They agree on its sign, and span 0.42 eV (4% of ωB97M-V's).", "of_which_eV": {"zero-point": -0.17, "spin–orbit": -0.2}, "dissociation_energy_of_IrCp(CO)⁺_into_these_in_ωB97M-V_eV": 4.71}, {"dissociative ionisation": "e⁻ + IrCp(CO) → Ir(CO) + Cp⁺ + 2 e⁻", "eV": {"ωB97M-V": 11.49, "PBE0-D3(BJ)": 11.45, "r²SCAN-D4": 11.41, "B2GP-PLYP-D3(BJ)": 11.43, "CCSD(T)": 11.58}, "agreement": "They agree on its sign, and span 0.17 eV (1% of ωB97M-V's).", "of_which_eV": {"zero-point": -0.08, "spin–orbit": -0.17}, "dissociation_energy_of_IrCp(CO)⁺_into_these_in_ωB97M-V_eV": 4.61}, {"dissociative attachment": "e⁻ + IrCp(CO) → Ir(CO)⁻ + Cp", "eV": {"ωB97M-V": 2.28, "PBE0-D3(BJ)": 2.02, "r²SCAN-D4": 1.94, "B2GP-PLYP-D3(BJ)": 1.76, "CCSD(T)": 1.75}, "agreement": "They agree on its sign, and span 0.53 eV (23% of ωB97M-V's).", "of_which_eV": {"zero-point": -0.17, "spin–orbit": 0.19}, "dissociation_energy_of_IrCp(CO)⁻_into_these_in_ωB97M-V_eV": 3.81}, {"dissociative attachment": "e⁻ + IrCp(CO) → Ir(CO) + Cp⁻", "eV": {"ωB97M-V": 1.39, "PBE0-D3(BJ)": 1.47, "r²SCAN-D4": 1.53, "B2GP-PLYP-D3(BJ)": 1.41, "CCSD(T)": 1.37}, "agreement": "They agree on its sign, and span 0.16 eV (12% of ωB97M-V's).", "of_which_eV": {"zero-point": -0.16, "spin–orbit": -0.17}, "dissociation_energy_of_IrCp(CO)⁻_into_these_in_ωB97M-V_eV": 2.92}, {"ion pair": "e⁻ + IrCp(CO) → Ir(CO)⁺ + Cp⁻ + e⁻", "eV": {"ωB97M-V": 9.8, "PBE0-D3(BJ)": 10.04, "r²SCAN-D4": 10.26, "B2GP-PLYP-D3(BJ)": 10.17, "CCSD(T)": 10.05}, "agreement": "They agree on its sign, and span 0.46 eV (5% of ωB97M-V's).", "of_which_eV": {"zero-point": -0.16, "spin–orbit": -0.2}}]}, {"parts": [{"species": "IrCp", "name": "(cyclopentadienyl)iridium", "spins": {"IrCp": "triplet", "IrCp⁺": "doublet", "IrCp⁻": "quartet"}, "in_ωB97M-V_eV": {"adiabatic ionisation energy": 6.4, "adiabatic electron affinity": 1.08}}, {"species": "CO", "name": "carbon monoxide", "spins": {"CO": "singlet", "CO⁺": "doublet"}, "in_ωB97M-V_eV": {"adiabatic ionisation energy": 14.21}, "notes": ["No form of CO⁻ was found that holds its electron and lies less than 1 eV above CO, in ωB97X-D3(BJ) and without zero-point energy."]}], "thresholds": [{"bond dissociation energy at 0 K": "IrCp(CO) → IrCp + CO", "eV": {"ωB97M-V": 2.75, "PBE0-D3(BJ)": 3.12, "r²SCAN-D4": 3.31, "B2GP-PLYP-D3(BJ)": 3.09, "CCSD(T)": 2.86}, "agreement": "They agree on its sign, and span 0.56 eV (20% of ωB97M-V's).", "of_which_eV": {"zero-point": -0.13, "spin–orbit": -0.08}}, {"dissociative ionisation": "e⁻ + IrCp(CO) → IrCp⁺ + CO + 2 e⁻", "eV": {"ωB97M-V": 9.15, "PBE0-D3(BJ)": 9.56, "r²SCAN-D4": 9.91, "B2GP-PLYP-D3(BJ)": 9.44, "CCSD(T)": 9.29}, "agreement": "They agree on its sign, and span 0.76 eV (8% of ωB97M-V's).", "of_which_eV": {"zero-point": -0.12, "spin–orbit": -0.08}, "dissociation_energy_of_IrCp(CO)⁺_into_these_in_ωB97M-V_eV": 2.27}, {"dissociative ionisation": "e⁻ + IrCp(CO) → IrCp + CO⁺ + 2 e⁻", "eV": {"ωB97M-V": 16.96, "PBE0-D3(BJ)": 17.09, "r²SCAN-D4": 17.15, "B2GP-PLYP-D3(BJ)": 17.11, "CCSD(T)": 16.86}, "agreement": "They agree on its sign, and span 0.29 eV (2% of ωB97M-V's).", "of_which_eV": {"zero-point": -0.13, "spin–orbit": -0.08}, "dissociation_energy_of_IrCp(CO)⁺_into_these_in_ωB97M-V_eV": 10.09}, {"dissociative attachment": "e⁻ + IrCp(CO) → IrCp⁻ + CO", "eV": {"ωB97M-V": 1.67, "PBE0-D3(BJ)": 2.01, "r²SCAN-D4": 2.11, "B2GP-PLYP-D3(BJ)": 1.95, "CCSD(T)": 1.6}, "agreement": "They agree on its sign, and span 0.51 eV (31% of ωB97M-V's).", "of_which_eV": {"zero-point": -0.15, "spin–orbit": 0.0}, "dissociation_energy_of_IrCp(CO)⁻_into_these_in_ωB97M-V_eV": 3.2}, {"ion pair": "e⁻ + IrCp(CO) → IrCp⁻ + CO⁺ + e⁻", "eV": {"ωB97M-V": 15.88, "PBE0-D3(BJ)": 15.99, "r²SCAN-D4": 15.94, "B2GP-PLYP-D3(BJ)": 15.98, "CCSD(T)": 15.6}, "agreement": "They agree on its sign, and span 0.39 eV (2% of ωB97M-V's).", "of_which_eV": {"zero-point": -0.14, "spin–orbit": 0.0}}]}], "notes": ["In ωB97M-V the lowest dissociative ionisation here is e⁻ + IrCp(CO) → IrCp⁺ + CO + 2 e⁻, at 9.15 eV. It's the lowest in the other methods too.", "In ωB97M-V the lowest dissociative attachment here is e⁻ + IrCp(CO) → Ir(CO) + Cp⁻, at 1.39 eV. It's the lowest in the other methods too."]}, "structures": [{"species": "IrCp(CO)", "spin": "triplet", "⟨S²⟩_in_ωB97M-V": 2.01, "spins_relaxed": ["singlet", "triplet"], "electronic_energies_of_other_low_spins_over_this_one_eV": {"singlet": {"ωB97M-V": 0.09, "PBE0-D3(BJ)": 0.08, "r²SCAN-D4": 0.1, "B2GP-PLYP-D3(BJ)": 0.03, "note": "This is a mixture of spins (⟨S²⟩ is 0.57 in ωB97M-V), so the pure singlet's gap may differ much."}}, "in_ωB97X-D3(BJ)": {"parts": [{"part": "Ir", "count": 1, "Hirshfeld_charge_e": 0.03, "Hirshfeld_spin": 1.43}, {"part": "Cp", "count": 1, "distances_Å": {"Ir–C": [2.236, 2.255, 2.255, 2.276, 2.276]}, "Hirshfeld_charge_e": 0.04, "Hirshfeld_spin": 0.38}, {"part": "CO", "count": 1, "distances_Å": {"Ir–C": 1.866}, "Hirshfeld_charge_e": -0.07, "Hirshfeld_spin": 0.19}], "angles_degrees": {"C–Ir–Cp": [140]}, "zero_point_energy_eV": 2.525, "atoms_Å": "Ir 0.000 0.000 0.000; C 2.247 -0.109 0.344; C 1.609 -1.143 1.093; C 0.733 -0.526 2.046; C 0.847 0.895 1.888; C 1.777 1.151 0.836; H 2.970 -0.254 -0.458; H 1.763 -2.213 0.961; H 0.130 -1.042 2.791; H 0.318 1.650 2.470; H 2.079 2.134 0.476; C -0.399 0.537 -1.742; O -0.567 0.900 -2.820"}}, {"species": "IrCp(CO)⁺", "spin": "doublet", "⟨S²⟩_in_ωB97M-V": 0.76, "spins_relaxed": ["doublet", "quartet"], "starts_relaxed": {"by the learned potential": 28, "by DFT": 3}, "in_ωB97X-D3(BJ)": {"parts": [{"part": "Ir", "count": 1, "Hirshfeld_charge_e": 0.35, "Hirshfeld_spin": 0.61}, {"part": "Cp", "count": 1, "distances_Å": {"Ir–C": [2.125, 2.125, 2.226, 2.243, 2.243]}, "Hirshfeld_charge_e": 0.51, "Hirshfeld_spin": 0.28}, {"part": "CO", "count": 1, "distances_Å": {"Ir–C": 1.926}, "Hirshfeld_charge_e": 0.14, "Hirshfeld_spin": 0.11}], "angles_degrees": {"C–Ir–Cp": [133]}, "zero_point_energy_eV": 2.541, "atoms_Å": "Ir 0.000 0.000 0.000; C 2.113 -0.111 0.204; C 1.615 -1.140 1.060; C 0.764 -0.515 2.026; C 0.832 0.908 1.875; C 1.621 1.174 0.716; H 2.793 -0.243 -0.638; H 1.790 -2.210 0.948; H 0.186 -1.040 2.789; H 0.313 1.648 2.485; H 1.874 2.157 0.318; C -0.228 0.633 -1.805; O -0.295 1.030 -2.863"}}, {"species": "IrCp(CO)⁻", "spin": "doublet", "⟨S²⟩_in_ωB97M-V": 0.76, "spins_relaxed": ["doublet", "quartet"], "starts_relaxed": {"by the learned potential": 24, "by DFT": 3}, "in_ωB97X-D3(BJ)": {"parts": [{"part": "Ir", "count": 1, "Hirshfeld_charge_e": -0.15, "Hirshfeld_spin": 0.71}, {"part": "Cp", "count": 1, "distances_Å": {"Ir–C": [2.258, 2.26, 2.315, 2.33, 2.33]}, "Hirshfeld_charge_e": -0.46, "Hirshfeld_spin": 0.15}, {"part": "CO", "count": 1, "distances_Å": {"Ir–C": 1.801}, "Hirshfeld_charge_e": -0.39, "Hirshfeld_spin": 0.15}], "angles_degrees": {"C–Ir–Cp": [153]}, "zero_point_energy_eV": 2.469, "atoms_Å": "Ir 0.000 0.000 0.000; C 2.179 -0.218 0.558; C 1.499 -1.259 1.264; C 0.572 -0.627 2.154; C 0.726 0.793 2.067; C 1.701 1.048 1.052; H 2.959 -0.357 -0.191; H 1.651 -2.331 1.143; H -0.118 -1.148 2.819; H 0.192 1.538 2.655; H 2.059 2.030 0.742; C -0.582 0.446 -1.645; O -0.961 0.741 -2.728"}}], "notes_on_the_results": {"doubts": ["ωB97M-V is 0.53 eV from CCSD(T) for e⁻ + IrCp(CO) → Ir(CO)⁻ + Cp, so the main value is unsure.", "CCSD(T) is unsure, since its triples move it by 0.62 eV for e⁻ + IrCp(CO) → Ir(CO)⁺ + Cp + 2 e⁻.", "The singlet of IrCp(CO) lies too close to its triplet to be sure of its spin."]}, "run_times": ["ωB97X-D3(BJ) relaxations of a neutral species, with its vibrations, and its single points in four functionals and with spin–orbit coupling, and its ions at that structure, its Hartree–Fock orbitals and its dipole in small fields, in PySCF, 2 runs (11 to 13 atoms): 1,460 to 2,103 s each on 8 vCPUs (AMD EPYC, Intel Xeon).", "CCSD(T) in a quadruple-zeta basis, in PySCF, 6 runs (13 atoms): 2,768 to 8,476 s each on 32 vCPUs (AMD EPYC, Intel Xeon).", "search over the ions' shapes, conformers and spins, with the learned potential OrbMol-v2, 4 runs (3 to 13 atoms): 16 to 59 s each on 4 vCPUs (AMD EPYC).", "ωB97X-D3(BJ) relaxations of a cation, with its vibrations, and its single points in four functionals and with spin–orbit coupling, in PySCF, 2 runs (11 to 13 atoms): 935 to 1,008 s each on 8 vCPUs (AMD EPYC).", "ωB97X-D3(BJ) relaxations of an anion, with its vibrations, and its single points in four functionals and with spin–orbit coupling, in PySCF, 2 runs (11 to 13 atoms): 1,280 to 1,536 s each on 8 vCPUs (AMD EPYC, Intel Xeon).", "search over shapes, conformers and spins, with the learned potential OrbMol-v2 (3 atoms): 11 s on 4 vCPUs (Intel Xeon).", "ωB97X-D3(BJ) relaxations of a neutral species, with its vibrations, and its single points in four functionals and with spin–orbit coupling, and its ions at that structure, its Hartree–Fock orbitals and its dipole in small fields, in PySCF, 3 runs (2 to 10 atoms): 21 to 519 s each on 4 vCPUs (AMD EPYC).", "CCSD(T) in a quadruple-zeta basis, in PySCF, 9 runs (3 to 10 atoms): 80 to 487 s each on 8 vCPUs (AMD EPYC, Intel Xeon).", "ωB97X-D3(BJ) relaxations of a cation, with its vibrations, and its single points in four functionals and with spin–orbit coupling, in PySCF, 3 runs (2 to 10 atoms): 26 to 537 s each on 4 vCPUs (AMD EPYC).", "ωB97X-D3(BJ) relaxations of an anion, with its vibrations, and its single points in four functionals and with spin–orbit coupling, in PySCF, 2 runs (3 to 10 atoms): 441 to 484 s each on 4 vCPUs (AMD EPYC).", "CCSD(T) in a quadruple-zeta basis, in PySCF, 6 runs (11 atoms): 1,839 to 4,090 s each on 16 vCPUs (AMD EPYC, Intel Xeon).", "CCSD(T) in a quadruple-zeta basis, in PySCF, 2 runs (2 atoms): 7 to 11 s each on 4 vCPUs (AMD EPYC).", "ωB97X-D3(BJ) relaxations of an anion, in PySCF (2 atoms): 14 s on 4 vCPUs (AMD EPYC)."]}